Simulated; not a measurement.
{"material": "La(111) on CaF₂(111) (fluorite structure)", "family": "metal films on oxides and halides", "design": {"metal": "La(111)", "substrate": "CaF2(111)"}, "interface": "La(111) on CaF₂(111) (fluorite structure)", "metal_structure": "fcc", "model": "A clean film on a clean face, at 0 K. It is strained to a common cell with at least six of its atoms to a layer, and never to a smaller one or a multiple of that, even where the two lattices match, so it usually meets the face at many different sites. The work of adhesion is the work to part them, or twice the metal's surface energy if that is less. The contact angle follows from it by the Young–Dupré equation.", "method": "r²SCAN+rVV10 with PAW at 450 eV, in the DFT code. The learned potential PET-MAD searched for the face's reconstruction and the film's placing, and DFT relaxed the lowest that it found, with the ceramic's lower half held and the film's outer layers rigid. There is no dipole correction. Each material's crystal and surface energy, and an insulator's band edges, were calculated once beforehand, and aren't among this design's timed runs.", "check_against_measurements": {"summary": "The work of adhesion was compared with published wetting, mostly read at second hand (Harding 1970, Ogino 1973, Li 1992, Gladkikh 2015, and others). Nearly all is of liquid drops, whose works were divided by 0.78, the median ratio of the liquids' measured tensions to the calculated surface energies. On 46 pairs, changes were 0.73 J/m² off, against 0.84 for predicting none, but changes of substrate alone were no better than predicting none, and Fe, Co and Ni on silica came out about 1 J/m² too low. So the least change is supported only for a change of metal. A single contact angle, fitted to all pairs, does better, at 0.60. Pairs that reacted in the laboratory were left out, though some are allowed here, such as Ti on MgO. The angle was not scored, and the height and the barrier are unchecked. Three pairs that were found later, on Y₂O₃ and BaTiO₃, were missed by 0.4 to 0.6 J/m², and leave those figures nearly as they are. Only 16 of the listed crystals were compared, so the rest are unchecked, as are films of Sb, Bi and compounds.", "properties": {"work of adhesion": {"bar": "missed, with an error in a change of 0.73 J/m² where at most 0.45 was allowed, and 73% of signs right where 80% were needed", "least_change_taken_as_resolved": "0.8 J/m²"}}, "failed": {"a work of adhesion's change between two substrates": "an error in a change of 0.68 J/m², against a bar of 0.45 and 0.60 for predicting no change"}}, "known_limit": "The work to part is the strained film's, while the metal's surface energy is the unstrained one. The contact angle, the cap on the work of adhesion and any interface energy therefore mix the two, and may be biased where the strain changes the film's area by over 5%, as it does in this cell. The size of that bias wasn't calculated.", "caution": "Some of these results are doubtful; see the notes after them.", "work_of_adhesion_J_per_m2": 0.67, "work_to_part_J_per_m2": 0.67, "work_to_part_before_sides_relax_J_per_m2": 0.86, "work_to_part_by_PET_MAD_J_per_m2": 0.94, "given_back_as_sides_relax_J_per_m2": {"film": 0.19, "ceramic": 0.0}, "contact_angle_degrees": 102, "metal_surface_energy_J_per_m2": 0.85, "ceramic_surface_energy_mean_of_both_faces_J_per_m2": 0.6, "first_layer_above_highest_ceramic_atom_angstrom": 2.53, "first_layer_to_nearest_ceramic_atom": {"La–F": {"least_angstrom": 2.51, "mean_angstrom": 2.54, "film_atoms": 7, "film_atoms_near_the_least": 7, "near_means_within_angstrom": 0.35}, "La–Ca": {"least_angstrom": 3.94, "mean_angstrom": 3.97, "film_atoms": 7, "film_atoms_near_the_least": 7, "near_means_within_angstrom": 0.35}}, "in_the_top_angstrom_of_a_cell_of_the_bare_face": "1 F and 1 Ca", "area_angstrom2": 88.9, "film_principal_strains": [0.0355, 0.0355], "angle_as_laid_between_film_shortest_in_plane_bond_and_face_shortest_repeat_degrees": 21.8, "k_mesh": [3, 3, 1], "electron_barrier_with_HSE06_edges_eV": 2.01, "ceramic_HSE06_gap_on_its_mesh_eV": 9.53, "barrier_range_over_the_middle_atoms_eV": 0.11, "barrier_definition": "The bulk's HSE06 conduction edge, lined up on the electrostatic potential at the slab's middle atoms, less the slab's r²SCAN+rVV10 Fermi level. The range is the span of those atoms' line-ups. That span is between single sites of a thin, relaxed slab, and isn't the mean's error. In 173 test designs the innermost atoms alone moved the mean by at most about 0.25 eV.", "bulk_HSE06_and_r2SCAN_edges_seconds_on_16_CPUs": 4, "registry": "Every atom of the first layer ends atop one F of the ceramic, within 0.10 Å sideways.", "structure_relaxed_by_PET_MAD": {"cell_angstrom": [[-9.574, 3.317, 0.0], [-7.66, -6.633, 0.0], [0.0, 0.0, 30.397]], "elements": ["F", "F", "F", "F", "F", "F", "F", "Ca", "Ca", "Ca", "Ca", "Ca", "Ca", "Ca", "F", "F", "F", "F", "F", "F", "F", "F", "F", "F", "F", "F", "F", "F", "Ca", "Ca", "Ca", "Ca", "Ca", "Ca", "Ca", "F", "F", "F", "F", "F", "F", "F", "F", "F", "F", "F", "F", "F", "F", "Ca", "Ca", "Ca", "Ca", "Ca", "Ca", "Ca", "F", "F", "F", "F", "F", "F", "F", "La", "La", "La", "La", "La", "La", "La", "La", "La", "La", "La", "La", "La", "La", "La", "La", "La", "La", "La", "La", "La", "La", "La", "La", "La", "La", "La", "La"], "positions_angstrom": [[-9.57, -1.105, 5.5], [-7.655, 2.212, 5.5], [-5.74, -1.105, 5.5], [-11.485, -4.422, 5.5], [-1.91, -1.105, 5.5], [-7.655, -4.422, 5.5], [-13.4, -1.105, 5.5], [-11.488, -2.213, 6.313], [-9.573, 1.104, 6.313], [-7.658, -2.213, 6.313], [-5.743, 1.104, 6.313], [-3.828, -2.213, 6.313], [-9.573, -5.53, 6.313], [-15.318, -2.213, 6.313], [-13.402, -3.317, 7.116], [-11.487, -0.0, 7.116], [-9.572, -3.317, 7.116], [-7.657, -0.0, 7.116], [-5.742, -3.317, 7.116], [-3.827, -0.0, 7.116], [-17.232, -3.317, 7.116], [-11.489, -2.211, 8.659], [-9.574, 1.105, 8.659], [-7.659, -2.211, 8.659], [-5.744, 1.105, 8.659], [-3.829, -2.211, 8.659], [-9.574, -5.528, 8.659], [-15.319, -2.211, 8.659], [-13.404, -3.317, 9.454], [-11.489, 0.0, 9.454], [-9.574, -3.317, 9.454], [-7.66, 0.0, 9.454], [-5.745, -3.317, 9.454], [-3.83, 0.0, 9.454], [0.0, 0.0, 9.454], [-9.575, -1.108, 10.335], [-7.658, 2.215, 10.335], [-5.74, -1.106, 10.34], [-11.49, -4.421, 10.349], [-1.918, -1.102, 10.336], [-7.663, -4.414, 10.343], [-13.412, -1.106, 10.339], [-13.407, -3.312, 11.923], [-11.498, -0.001, 11.905], [-9.582, -3.307, 11.93], [-7.656, -0.0, 11.906], [-5.75, -3.311, 11.93], [-3.831, 0.007, 11.929], [-9.581, 3.331, 11.91], [-9.584, -1.101, 12.624], [-7.662, 2.21, 12.621], [-5.739, -1.096, 12.637], [-11.495, -4.412, 12.662], [-1.919, -1.093, 12.626], [-7.674, -4.412, 12.64], [-13.409, -1.11, 12.634], [-11.502, -2.195, 13.569], [-9.581, 1.107, 13.485], [-7.657, -2.181, 13.556], [-5.749, 1.11, 13.552], [-3.813, -2.23, 13.552], [-9.582, -5.514, 13.562], [-15.342, -2.216, 13.544], [-19.191, -2.185, 16.094], [-11.481, -2.227, 16.108], [-15.481, -2.278, 16.043], [-7.601, -2.093, 16.051], [-20.986, -5.609, 16.051], [-13.396, -5.504, 16.085], [-17.238, -5.495, 15.989], [-18.099, -3.568, 18.93], [-11.529, -4.368, 19.284], [-14.403, -1.824, 18.855], [-17.545, 0.214, 18.903], [-10.891, -0.567, 18.83], [-21.797, -4.723, 18.876], [-15.15, -5.661, 18.83], [-16.471, -7.446, 21.877], [-19.48, -5.076, 21.877], [-12.915, -6.024, 21.877], [-15.924, -3.655, 21.877], [-9.359, -4.603, 21.877], [-12.368, -2.234, 21.877], [-5.802, -3.181, 21.877], [-18.112, -3.339, 24.897], [-11.547, -4.287, 24.897], [-14.556, -1.918, 24.897], [-7.991, -2.865, 24.897], [-18.66, -7.13, 24.897], [-12.094, -8.077, 24.897], [-15.103, -5.708, 24.897]]}, "structure_relaxed_by_DFT": {"cell_angstrom": [[-9.574, 3.317, 0.0], [-7.66, -6.633, 0.0], [0.0, 0.0, 30.397]], "elements": ["F", "F", "F", "F", "F", "F", "F", "Ca", "Ca", "Ca", "Ca", "Ca", "Ca", "Ca", "F", "F", "F", "F", "F", "F", "F", "F", "F", "F", "F", "F", "F", "F", "Ca", "Ca", "Ca", "Ca", "Ca", "Ca", "Ca", "F", "F", "F", "F", "F", "F", "F", "F", "F", "F", "F", "F", "F", "F", "Ca", "Ca", "Ca", "Ca", "Ca", "Ca", "Ca", "F", "F", "F", "F", "F", "F", "F", "La", "La", "La", "La", "La", "La", "La", "La", "La", "La", "La", "La", "La", "La", "La", "La", "La", "La", "La", "La", "La", "La", "La", "La", "La", "La", "La", "La"], "positions_angstrom": [[-9.57, -1.105, 5.5], [-7.655, 2.212, 5.5], [-5.74, -1.105, 5.5], [-11.485, -4.422, 5.5], [-1.91, -1.105, 5.5], [-7.655, -4.422, 5.5], [-13.4, -1.105, 5.5], [-11.488, -2.213, 6.313], [-9.573, 1.104, 6.313], [-7.658, -2.213, 6.313], [-5.743, 1.104, 6.313], [-3.828, -2.213, 6.313], [-9.573, -5.53, 6.313], [-15.318, -2.213, 6.313], [-13.402, -3.317, 7.116], [-11.487, -0.0, 7.116], [-9.572, -3.317, 7.116], [-7.657, -0.0, 7.116], [-5.742, -3.317, 7.116], [-3.827, -0.0, 7.116], [-17.232, -3.317, 7.116], [-11.489, -2.211, 8.659], [-9.574, 1.105, 8.659], [-7.659, -2.211, 8.659], [-5.744, 1.105, 8.659], [-3.829, -2.211, 8.659], [-9.574, -5.528, 8.659], [-15.319, -2.211, 8.659], [-13.404, -3.317, 9.454], [-11.489, 0.0, 9.454], [-9.574, -3.317, 9.454], [-7.66, 0.0, 9.454], [-5.745, -3.317, 9.454], [-3.83, 0.0, 9.454], [0.0, 0.0, 9.454], [-9.575, -1.104, 10.241], [-7.661, 2.211, 10.241], [-5.743, -1.104, 10.243], [-11.49, -4.422, 10.246], [-1.914, -1.104, 10.241], [-7.661, -4.419, 10.243], [-13.407, -1.106, 10.242], [-13.411, -3.314, 11.798], [-11.498, 0.0, 11.793], [-9.576, -3.308, 11.798], [-7.657, -0.0, 11.793], [-5.748, -3.313, 11.801], [-3.829, -0.001, 11.799], [-9.578, 3.327, 11.795], [-9.585, -1.1, 12.576], [-7.662, 2.207, 12.576], [-5.737, -1.097, 12.582], [-11.492, -4.418, 12.592], [-1.914, -1.096, 12.578], [-7.674, -4.411, 12.583], [-13.408, -1.114, 12.582], [-11.492, -2.207, 13.384], [-9.582, 1.108, 13.357], [-7.658, -2.183, 13.386], [-5.744, 1.113, 13.381], [-3.818, -2.225, 13.391], [-9.584, -5.522, 13.386], [-15.343, -2.211, 13.382], [-19.226, -2.218, 15.954], [-11.441, -2.289, 15.958], [-15.434, -2.226, 15.891], [-7.625, -2.088, 15.901], [-21.017, -5.593, 15.913], [-13.388, -5.441, 15.944], [-17.244, -5.503, 15.911], [-17.968, -3.521, 19.008], [-11.509, -4.365, 19.088], [-14.444, -2.001, 18.885], [-17.6, 0.341, 18.899], [-10.992, -0.456, 18.941], [-21.631, -4.731, 18.913], [-15.149, -5.803, 18.956], [-16.469, -7.462, 21.963], [-19.478, -5.093, 21.963], [-12.913, -6.04, 21.963], [-15.922, -3.671, 21.963], [-9.357, -4.619, 21.963], [-12.366, -2.25, 21.963], [-5.801, -3.197, 21.963], [-18.111, -3.355, 24.983], [-11.545, -4.303, 24.983], [-14.554, -1.934, 24.983], [-7.989, -2.881, 24.983], [-18.658, -7.146, 24.983], [-12.092, -8.093, 24.983], [-15.102, -5.724, 24.983]]}, "notes_on_the_results": {"warnings": ["The first layer's atoms have moved sideways against one another by 1.3 Å in rms, so that layer has turned or rearranged under the rest of the film, and the results are for that structure. In PET-MAD this placing takes 0.94 J/m² to part, against a median of 0.75 for all 16.", "Relaxed from where they part, the two sides would give 0.81 J/m². The work to part is less, since a side lies lower when it's relaxed as it was first made."]}, "run_times": ["search of a film's placings with PET-MAD (91 atoms): 132 s on 16 vCPUs (AMD EPYC).", "r²SCAN+rVV10 relaxation of a slab, 5 runs (28 to 91 atoms): 63 to 375 s each on 16 vCPUs (AMD EPYC, Intel Xeon).", "r²SCAN+rVV10 levels of a slab (91 atoms): 173 s on 16 vCPUs (Intel Xeon)."]}